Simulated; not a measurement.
{"material": "amorphous Mo₄₂Cu₃₆Al₂₂", "nominal_atomic_percent": {"Al": 22.0, "Cu": 36.0, "Mo": 42.0}, "how_its_cells_were_made": "The learned potential PET-MAD-S 1.6 cooled 6 melts of about 100 atoms (starting temperature 2000 to 2300 K) at 22 to 25 K/ps, with its pressure corrected to DFT's, to 45% of their starting temperature, and then to 300 K in a few ps. VASP, in r²SCAN at one k-point, without spin, then relaxed each glass's atoms and volume at 0 K. So fast a quench leaves more disorder than a real glass has, and the composition may really crystallise or unmix.", "caution": "Some of these results are doubtful; see the notes after them.", "cell": "Number 3 of 5. One cell's values scatter about the glass's.", "atoms_in_the_cell": {"Al": 22, "Cu": 36, "Mo": 42}, "structure": {"method": "A learned potential's quench, relaxed in r²SCAN by VASP.", "cubic_cell_side_angstrom": 11.253, "positions_angstrom": {"Al": [[8.1, 5.87, 2.45], [10.4, 10.24, 7.71], [10.74, 9.93, 10.21], [3.97, 8.49, 9.07], [3.26, 8.35, 4.88], [8.5, 9.42, 0.25], [7.05, 4.43, 9.17], [5.73, 0.62, 6.32], [2.63, 2.56, 0.6], [2.2, 3.92, 5.85], [7.31, 10.83, 4.02], [6.28, 4.31, 3.66], [11.06, 4.09, 4.15], [0.1, 11.19, 2.85], [0.41, 2.46, 2.13], [2.57, 5.27, 0.84], [8.28, 2.4, 10.51], [2.85, 6.86, 2.89], [4.64, 0.66, 1.24], [0.43, 5.44, 10.21], [7.32, 7.55, 6.69], [1.99, 10.81, 4.64]], "Cu": [[11.11, 3.1, 6.38], [9.71, 7.6, 1.99], [10.36, 1.65, 4.66], [7.24, 8.2, 2.01], [1.06, 7.27, 1.23], [8.01, 3.71, 6.87], [6.33, 7.06, 8.79], [5.89, 3.05, 5.75], [4.84, 7.41, 6.84], [2.17, 4.25, 3.14], [9.86, 5.14, 6.13], [8.56, 3.52, 4.34], [3.46, 10.34, 10.94], [11.11, 9.4, 1.21], [5.98, 5.24, 6.92], [6.83, 10.71, 1.66], [1.55, 8.8, 10.72], [6.43, 0.26, 10.65], [8.77, 1.15, 2.99], [10.07, 6.34, 4.0], [6.9, 4.32, 0.65], [1.45, 2.05, 4.48], [3.54, 5.32, 7.67], [6.97, 1.92, 1.28], [2.46, 6.54, 9.64], [6.23, 1.86, 3.53], [7.89, 1.49, 5.44], [7.82, 5.75, 5.1], [3.16, 4.12, 10.05], [9.5, 1.33, 7.12], [9.16, 10.02, 2.53], [10.2, 7.41, 10.92], [3.95, 2.76, 4.2], [0.17, 3.08, 11.02], [2.54, 7.5, 7.32], [2.61, 1.16, 2.6]], "Mo": [[0.93, 0.73, 6.88], [4.87, 9.08, 2.56], [1.28, 6.3, 5.0], [4.54, 11.15, 4.01], [0.15, 7.88, 8.64], [9.21, 3.38, 1.76], [8.06, 10.22, 6.58], [4.61, 2.97, 8.04], [3.58, 10.13, 6.84], [5.77, 7.11, 4.21], [3.68, 7.79, 0.46], [6.23, 9.8, 8.21], [10.1, 10.33, 5.05], [2.39, 1.47, 9.5], [1.73, 10.34, 8.69], [5.32, 6.18, 1.79], [10.9, 1.21, 9.31], [9.24, 4.89, 10.99], [5.72, 9.38, 5.4], [1.51, 3.46, 8.37], [5.25, 2.64, 10.49], [11.0, 5.13, 1.72], [3.22, 1.52, 6.48], [4.61, 3.57, 1.74], [8.58, 11.17, 9.34], [0.97, 9.03, 6.27], [9.97, 3.67, 8.67], [0.47, 8.49, 3.72], [9.22, 6.11, 8.61], [0.68, 5.68, 7.5], [7.0, 1.66, 8.29], [9.92, 0.73, 0.59], [4.04, 5.46, 4.91], [1.2, 0.36, 0.4], [8.66, 8.55, 8.93], [8.4, 8.35, 4.37], [9.93, 7.81, 6.33], [2.46, 9.64, 2.2], [5.87, 8.87, 10.91], [4.51, 0.26, 8.9], [7.47, 6.8, 11.02], [5.01, 5.78, 10.6]]}}, "density": {"method": "The volume that VASP's r²SCAN gave after the learned potential's quench.", "known_error": "Against 31 measured amorphous metals it was 3% high on average, and its root-mean-square error in a change was 9%.", "g_per_cm3": 8.05}, "resistivity": {"method": "Calculated by the Kubo–Greenwood formula, in r²SCAN without spin, by our plane-wave PAW DFT code, at 500 eV on a shifted 3×3×3 mesh. The formula's delta function is broadened to a half-width of 0.1 eV at 1/e of its height. The conductivity is averaged over the axes. The structure is VASP's relaxed one, with no thermal motion, so the temperature enters only by the Fermi function. Spin–orbit coupling, localisation beyond the cell, and a real sample's impurities, voids and surfaces are left out.", "known_error": "It narrowly missed our bar on 93 measured amorphous metals with under 40% of Mn, Fe and Co. It was about 10% low on average, and the root-mean-square error of the logarithm was 26% (32% among films), against 53% for one constant. By a split made afterwards, the 71 that are based on transition metals give 21% against 28%, with 83% of clearly different pairs in the right order, where our bar is 85%. All ten that measure over 300 µΩ cm came out at 0.4 to 0.7 of that. Only one of the 93 held nitrogen, and none was a boride or phosphide of an early transition metal.", "cautions": ["Some of these results are doubtful; see the notes after them."], "at_300_k_microohm_cm": 174.0, "at_other_broadenings_microohm_cm": {"0.05 eV": 173.0, "0.2 eV": 163.0, "0.4 eV": 150.0}, "notes_on_the_results": {"cautions": ["In this cell, the program found no broadening at which the conductivity is level at 300 K.", "Among the checked alloys that were calculated at 100 to 200 µΩ cm, one constant did as well as this method (22%), so a small difference from another such alloy may not be real."]}}, "density_of_states": {"method": "Our sums over the same levels, in r²SCAN without spin, by our plane-wave PAW DFT code, each broadened by exp(−x²/s²) with s = 0.15 eV, and counting both spins.", "known_error": "It wasn't checked against measurements. A measured Sommerfeld coefficient is larger than the bare one, by the electrons' coupling to vibrations and spins.", "at_the_fermi_level_per_ev_and_atom": 0.52}, "notes_on_the_results": {"caution": ["Some or all of this alloy's cells have partly unmixed, into domains about as wide as a cell. So the values can depend on the cell's size, and needn't be a uniform glass's."]}, "run_times": ["r²SCAN ground state and Kubo–Greenwood sums in our DFT code (100 atoms): 199 s on 16 vCPUs (AMD EPYC)."]}